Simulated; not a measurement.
{"formula": "MnCo2Pt8", "space_group": "C2/m", "property": "plasma frequency and Fermi velocity", "method": {"name": "r²SCAN", "program": "The DFT code and BoltzTraP2 26.3.1", "known_error": "In our tests on 28 metals, its plasma frequencies missed the measured ones by 13% in the median and were mostly too high, most of all in the magnets Fe and FeSn, at 1.7 and 2.6 times the measured."}, "notes": ["BoltzTraP2 interpolated the bands from 7352 irreducible k-points. The sums over the Fermi surface are at 300 K, without spin–orbit coupling. The plasma frequency is Drude's, unscreened. All electrons are taken to have one mean free path λ, which isn't calculated. Correlations that make electrons heavier are left out.", "These are the figures of the magnetic order that is given, and can change much with that order.", "The remaining notes are on the crystal's structure and ground state.", "r²SCAN puts the magnetic metals Cr, Fe and Co too low in energy beside many of their compounds, so one that has been made can seem unstable, most of all where that element is among its competing phases.", "r²SCAN can give a metal moments that are too large, or that the real one lacks, and can choose the wrong order."], "structure": {"cell": {"a": 13.999, "b": 3.889, "c": 6.125, "beta": 105.4}, "sites": [["Mn", "2a", 0, 0, 0], ["Co", "4i", 0.2728, 0, 0.3641], ["Pt", "4i", 0.0979, 0, 0.4544], ["Pt", "4i", 0.1816, 0, 0.9179], ["Pt", "4i", 0.3596, 0, 0.8071], ["Pt", "4i", 0.4521, 0, 0.2742]], "relaxed_in": "r²SCAN", "starting_structure": "a calculated one from the Alexandria database"}, "values": {"plasma_frequency_eV": 3.5, "rms_fermi_velocity_1e5_m_per_s": 3.13, "resistivity_times_mean_free_path_1e-16_ohm_m2": 15.1, "lowest_plasma_frequency_eV": 3.36, "highest_plasma_frequency_eV": 3.66, "resistivity_times_mean_free_path_along_best_axis_1e-16_ohm_m2": 13.8, "resistivity_times_mean_free_path_along_worst_axis_1e-16_ohm_m2": 17.3, "spin_polarisation_of_current_percent": 37}, "ground_state": {"method": "r²SCAN", "program": "dft", "energy_above_hull_meV_per_atom": 41, "magnetic_order": "ferromagnetic"}, "notes_on_the_results": {"notes": ["The plasma frequency is 3.66 eV at 22° from the normal to the ab plane, 3.48 along b and 3.36 along [10−1], with a root mean square of 3.50.", "The resistivity times λ is 13.8 × 10⁻¹⁶ Ω m² along b, 14.4 at 23° from the normal to the ab plane and 17.3 at 2° from [10−1], with a harmonic mean of 15.1.", "The mean plasma frequency is 2.90 eV for the majority spin and 1.96 eV for the minority spin, which add in squares. In these sums the two spins have 0.30 and 0.40 states per eV and atom, with root-mean-square velocities of 3.94 and 2.32 × 10⁵ m/s. With one relaxation time, the current's spin polarisation is 37%, in favour of the majority spin."]}, "run_times": {"this_property": ["r²SCAN single point with band energies, 38 runs (11 atoms, 588 k-points, spin-polarised): from 37 s to 95 s (both of those: bands at 367 k-points) on 16 vCPUs, summing to 33 min.", "BoltzTraP2, band interpolation and Boltzmann transport, 4 runs (11 atoms, 16 bands): from 10 s (128 irreducible k-points) to 48 s (2,740 irreducible k-points) on 4 vCPUs (AMD EPYC), summing to 86 s.", "BoltzTraP2, band interpolation and Boltzmann transport (11 atoms, 16 bands, 7,352 irreducible k-points): 2.9 min on 32 vCPUs (AMD EPYC).", "Together these used 10 vCPU-hours."]}}